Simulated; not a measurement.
{"formula": "SrMnTi(PO4)3", "space_group": "Cc", "property": "band gap", "method": {"name": "HSE06, without phonons or spin–orbit coupling", "program": "dft", "known_error": "In our tests on 44 magnetic insulators of 3d metals, HSE06 missed the measured gap, mostly an edge of absorption, by 0.7 eV on average, and was usually too wide."}, "notes": ["Excitations within a partly filled d shell can absorb light far below this gap.", "Coordinates of k are in the reciprocal axes of the conventional cell.", "The remaining notes are on the crystal's structure and ground state.", "r²SCAN+U can choose the wrong magnetic order, or give one to a crystal that really has none.", "With a U, an order of the d orbitals can distort a crystal far more than it really does."], "structure": {"cell": {"a": 14.867, "b": 8.398, "c": 9.18, "beta": 124.82}, "sites": [["Sr", "4a", 0, 0.2334, 0], ["Mn", "4a", 0.1446, 0.2468, 0.4444], ["Ti", "4a", 0.3552, 0.252, 0.0457], ["P", "4a", 0.1045, 0.1011, 0.7425], ["P", "4a", 0.2488, 0.4642, 0.2337], ["P", "4a", 0.3941, 0.1044, 0.7477], ["O", "4a", 0.0102, 0.1908, 0.7318], ["O", "4a", 0.0926, 0.1016, 0.5683], ["O", "4a", 0.099, 0.0743, 0.2819], ["O", "4a", 0.1685, 0.4302, 0.576], ["O", "4a", 0.18, 0.3467, 0.2548], ["O", "4a", 0.2099, 0.1791, 0.8981], ["O", "4a", 0.2953, 0.1836, 0.5873], ["O", "4a", 0.3267, 0.4392, 0.9067], ["O", "4a", 0.3279, 0.376, 0.2028], ["O", "4a", 0.391, 0.0781, 0.2242], ["O", "4a", 0.4012, 0.1311, 0.921], ["O", "4a", 0.4947, 0.172, 0.7621]], "relaxed_in": "r²SCAN+U (U = 1.7 eV on Mn and 1.4 eV on Ti)", "starting_structure": "a guess, made by putting other elements into a known structure and scaling its cell"}, "values": {"band_gap_eV": 2.77, "gap_type": "direct", "valence_top_at": "zone-boundary point k = (1, 0, 0)", "conduction_bottom_at": "zone-boundary point k = (1, 0, 0)", "least_direct_gap_eV": 2.77, "sizes_of_the_largest_moments_within_atomic_spheres_μB": {"Mn": 3.29}}, "ground_state": {"method": "r²SCAN+U", "program": "dft", "energy_above_hull_meV_per_atom": 21, "band_gap_eV": 1.17, "magnetic_order": "ferromagnetic"}, "notes_on_the_results": {"notes": ["Both edges belong to the majority spin.", "The remaining notes are on the crystal's structure and ground state.", "The crystal's relaxation began in space group R3c with 36 atoms in the primitive cell, and didn't keep that symmetry.", "The gap depends on the magnetic order: on the k-points of the final runs in r²SCAN+U, an order with opposed spins at +3.5 meV per Mn has a gap about 0.4 eV wider than the given order's."]}, "run_times": {"this_property": ["HSE06 single point with band energies (36 atoms, 16 k-points, bands at 3 k-points, spin-polarised): 95 s on 16 vCPUs (AMD EPYC)."]}}